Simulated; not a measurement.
{"formula": "AgAuP3", "space_group": "C2/m", "property": "phonon spectrum", "method": {"name": "harmonic phonons by finite displacements in r²SCAN", "program": "The DFT code for the forces and phonopy 4.13 for the interpolation, with our own scripts for the force constants and sums", "known_error": "In our tests of r²SCAN on insulators without moments, the highest optical frequency at Γ, without any longitudinal shift, was typically 1.3% from the measured one (91 crystals) and the entropy at 298 K 1.2% (62), with nine in ten within about 6 and 4%, but one soft polar mode was 30% too low."}, "notes": ["The force constants are from frozen waves at 6 distinct wavevectors, on a superlattice that is at least 9 Å across.", "The LO–TO splitting is from Born charges and ε∞ found by perturbation theory with r²SCAN.", "On a superlattice under 10 Å across the displacements may be off by 5% or more, since it has few of the long waves on which they rest.", "The sums over the modes are given whether or not the crystal survives to each temperature, and leave out anharmonicity and thermal expansion.", "An instability between the calculated wavevectors could be missed, as could a weak one to a uniform strain.", "The Debye temperature is that of a Debye spectrum with the same mean frequency, and can lie far from the usual one, which rests on the sound waves.", "The dispersion's lines are in the reciprocal axes of the conventional cell, and run from Γ up to the wave that doubles the primitive cell. A point with * is interpolated, which is least sure for the lowest branches, and can make a real mode imaginary. At ζ = 0 the longitudinal modes have their shift for that direction. On a superlattice under 10 Å across, a low mode with * can be off by half or more, as one was in our test of HfVGe.", "Wavevectors q are in the reciprocal axes of the conventional cell. After ≡ comes the shortest equivalent one.", "The values leave out spin–orbit coupling."], "caution": "The crystal's structure or ground state is in some doubt; see the notes after the results.", "structure": {"cell": {"a": 5.829, "b": 14.81, "c": 4.727, "beta": 106.85}, "sites": [["Ag", "4e", 0.25, 0.25, 0], ["Au", "4h", 0, 0.1096, 0.5], ["P", "4i", 0.3171, 0, 0.0335], ["P", "8j", 0.1671, 0.3802, 0.681]], "relaxed_in": "r²SCAN", "starting_structure": "a calculated one, made by putting other elements into a structure from the Materials Project or the Crystallography Open Database and relaxing it with the learned potential PET-OMat"}, "values": {"has_imaginary_modes": false, "highest_frequency_cm-1": 483, "optical_frequencies_at_gamma_cm-1": [41, 42, 51, 53, 63, 75, 84, 85, 117, 158, 162, 166, 192, 251, 292, 292, 330, 358, 363, 364, 379, 400, 425, 434, 456, 462, 468], "frequencies_at_zone_boundary_cm-1": {"q = (1, 0, 0) ≡ (0, 1, 0)": [14, 18, 33, 43, 53, 54, 55, 61, 68, 109, 117, 123, 128, 158, 166, 173, 253, 295, 302, 332, 352, 363, 367, 380, 396, 425, 436, 455, 458, 472], "q = (0, 0, 1/2)": [30, 36, 46, 50, 50, 53, 64, 67, 77, 102, 117, 122, 140, 163, 182, 206, 212, 285, 318, 338, 359, 364, 369, 379, 407, 431, 434, 439, 464, 473], "q = (1, 0, 1/2) ≡ (0, 1, 1/2)": [36, 47, 47, 48, 53, 54, 58, 68, 75, 96, 110, 117, 122, 162, 200, 206, 231, 275, 320, 331, 361, 361, 372, 374, 406, 432, 436, 438, 462, 476], "q = (1/2, 1/2, 0)": [38, 43, 51, 51, 54, 61, 63, 88, 88, 97, 100, 119, 140, 147, 171, 189, 241, 291, 302, 344, 350, 360, 367, 371, 405, 413, 431, 456, 463, 467], "q = (1/2, 1/2, 1/2)": [40, 46, 48, 48, 59, 61, 80, 88, 89, 91, 108, 109, 130, 158, 170, 210, 212, 271, 333, 345, 356, 356, 370, 387, 398, 421, 434, 442, 467, 483]}, "dispersion_cm-1": {"(ζ, 0, 0)": {"ζ = 0": [0, 0, 0, 42, 45, 51, 55, 63, 75, 84, 86, 117, 158, 162, 166, 192, 251, 292, 293, 330, 358, 363, 364, 379, 400, 425, 434, 456, 462, 468], "ζ = 1/2*": [32, 45, 50, 53, 56, 61, 74, 86, 88, 89, 100, 110, 147, 155, 171, 183, 241, 291, 302, 343, 351, 359, 367, 372, 405, 412, 431, 456, 463, 467], "ζ = 1": [14, 18, 33, 43, 53, 54, 55, 61, 68, 109, 117, 123, 128, 158, 166, 173, 253, 295, 302, 332, 352, 363, 367, 380, 396, 425, 436, 455, 458, 472]}, "(0, ζ, 0)": {"ζ = 0": [0, 0, 0, 41, 42, 53, 54, 63, 75, 84, 85, 117, 158, 162, 166, 193, 251, 292, 292, 330, 358, 363, 364, 379, 400, 425, 434, 456, 462, 468], "ζ = 1/2*": [10, 21, 35, 41, 43, 54, 55, 62, 71, 94, 99, 117, 144, 166, 168, 181, 252, 294, 297, 331, 354, 363, 367, 380, 398, 425, 435, 455, 460, 470], "ζ = 1": [14, 18, 33, 43, 53, 54, 55, 61, 68, 109, 117, 123, 128, 158, 166, 173, 253, 295, 302, 332, 352, 363, 367, 380, 396, 425, 436, 455, 458, 472]}, "(0, 0, ζ)": {"ζ = 0": [0, 0, 0, 41, 42, 51, 56, 63, 75, 84, 85, 117, 158, 162, 166, 192, 251, 292, 292, 330, 358, 363, 364, 379, 400, 425, 434, 456, 462, 468], "ζ = 1/4*": [32, 33, 42, 47, 48, 52, 57, 66, 72, 93, 111, 117, 147, 153, 170, 201, 232, 288, 310, 334, 359, 362, 371, 375, 404, 426, 434, 447, 466, 469], "ζ = 1/2": [30, 36, 46, 50, 50, 53, 64, 67, 77, 102, 117, 122, 140, 163, 182, 206, 212, 285, 318, 338, 359, 364, 369, 379, 407, 431, 434, 439, 464, 473]}}, "density_of_states": {"bin_width_cm-1": 25, "percent_of_modes": [1, 11, 14, 8, 7, 3, 6, 2, 3, 2, 0, 3, 2, 4, 11, 3, 5, 7, 6, 1]}, "mean_frequency_cm-1": 225, "mean_frequency_by_element_cm-1": {"Ag": 92, "Au": 77, "P": 319}, "debye_temperature_of_the_mean_frequency_K": 432, "widest_gap_cm-1": 16, "branch_groups": [{"branches": 17, "range_cm-1": [0, 253], "kinetic_energy_percent": {"Ag": 34, "Au": 34, "P": 32}}, {"branches": 7, "range_cm-1": [269, 387], "kinetic_energy_percent": {"P": 94}}, {"branches": 6, "range_cm-1": [396, 483], "kinetic_energy_percent": {"P": 100}}], "zero_point_energy_meV_per_atom": 41.9, "vibrational_free_energy_meV_per_atom": {"50 K": 41, "100 K": 36, "200 K": 16, "298 K": -13, "600 K": -142, "1000 K": -372}, "vibrational_entropy_J_per_K_mol_atoms": {"50 K": 5.8, "100 K": 13.0, "200 K": 24.2, "298 K": 32.5, "600 K": 48.7, "1000 K": 61.2}, "isochoric_heat_capacity_J_per_K_mol_atoms": {"50 K": 8.0, "100 K": 13.0, "200 K": 19.3, "298 K": 21.9, "600 K": 24.1, "1000 K": 24.6}, "isochoric_specific_heat_at_298_K_J_per_g_K": 0.275, "mean_on_site_force_constant_N_per_m": {"Ag": 81, "Au": 111, "P": 212}, "rms_displacement_along_one_axis_at_298_K_Å": {"Ag": 0.145, "Au": 0.112, "P": 0.093}, "rms_displacement_along_one_axis_at_0_K_Å": {"Ag": 0.049, "Au": 0.038, "P": 0.048}, "rms_displacement_by_axis_at_298_K_Å": {"Ag": {"a": 0.131, "b": 0.133, "c": 0.165}, "Au": {"a": 0.088, "b": 0.122, "c": 0.113}, "P": {"a": 0.088, "b": 0.097, "c": 0.091}}}, "ground_state": {"method": "r²SCAN", "program": "dft", "energy_above_hull_meV_per_atom": 7, "magnetic_order": "none"}, "notes_on_the_results": {"notes": ["The optical frequencies at Γ are without the shift of the longitudinal modes, which takes none above the highest.", "The zone's boundary is listed only where a wave doubles the cell. The softest mode there has 57% of its kinetic energy on Ag and 35% on Au. Ag moves furthest.", "The remaining notes are on the crystal's structure and ground state.", "The crystal lies 7 meV per atom above another structure of this formula, one from our own calculations in space group C2/m too but with its atoms arranged differently.", "In r²SCAN, a gap as narrow as this crystal's is often half the real one, or less."]}, "run_times": {"this_property": ["r²SCAN single point, 79 runs: from 11 s (10 atoms, 320 k-points) to 60 s (20 atoms, 160 k-points) on 16 vCPUs (AMD EPYC), summing to 41 min.", "r²SCAN DFPT permittivity and Born charges with their ground state (10 atoms, 135 k-points, 189-point k-mesh for the density and further k-points of its own for the field's response): 1.9 min on 16 vCPUs (AMD EPYC).", "phonopy, phonon spectrum and thermal properties from given force constants (10 atoms): 4 s on 4 vCPUs (AMD EPYC).", "phonopy, phonon density of states from given force constants (10 atoms): 2 s on 4 vCPUs (AMD EPYC).", "phonopy, phonon dispersion from given force constants (10 atoms): 2 s on 4 vCPUs (AMD EPYC).", "Together these used 11 vCPU-hours."]}}